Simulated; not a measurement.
{"material": "amorphous SiO₂/largely crystalline HfO₂ with an oxide layer of 75% Sc and 25% P", "family": "dipole layers between amorphous silica and largely crystalline hafnia", "design": {"dopant": "P", "codopant": "Sc", "share": 75}, "added_cations_1e14_per_cm2": {"P": 1.81, "Sc": 5.44}, "method": "Learned potentials made this structure. NEP89 quenched the two films, and PET-MAD relaxed them, and then, with every mass set to 25 u, melted the middle of the stack at 5000 K, held it at 3200 K for 4.5 ps, cooled it to 1400 K in 9 ps and then to 100 K, and relaxed it. r²SCAN at 500 eV (PAW, Γ point, dipole correction) then relaxed it for up to 12 steps, towards 0.12 eV/Å. Atoms tagged 0 stayed where the potentials put them, and those tagged 2 moved as one body. The undoped stacks' and crystalline oxides' values were calculated beforehand in the DFT code, with the same PAW files. A threshold shift is the vacuum step of a blank, which is the same stack with a layer of HfO₂, less this stack's. In trials with P alone, no chain of bonds joined the silica to the hafnia in 3 of 16 cells. The shift of such a cell is that of two separate faces with the oxide between them, and not of a bonded gate stack.", "check_against_measurements": "This method missed its check: for six elements, differences between mean shifts were 0.32 V off, where 0.25 was allowed and predicting no change gives 0.44. That supports a large change's direction, and not its size. The other quantities are unchecked. No measured shift was compared for P. Measured with Sc alone, in other stacks: −0.05 V for a whole film of its oxide, with fixed charge taken out (Adachi et al., ECS Transactions 11(4), 157, 2007).", "limits": "There is no silicon channel, gate metal or fixed charge, and the layer was put at the interface by hand. The potentials have no explicit long-range electrostatics. PET-MAD's energies favour large dipoles more than r²SCAN's do, so it probably exaggerates differences between layers. The slab's free faces can set its gap. The melt's height is fixed by an assumed volume for each oxide, which the added thickness mostly repeats.", "note": "This is one small glass. Its step scatters from glass to glass by 0.6 to 1.2 V, depending on the layer, so only the mean of many is a prediction. A state's shares are as the DFT code divides it among the atoms, and another division would give other shares.", "zero_of_the_shifts": "The blank only adds HfO₂ to HfO₂, which should shift nothing, yet its vacuum step lies 0.26 ± 0.05 V from that of the stack with no layer, for an unknown cause. So the zero of these shifts is unsure by about that much, and those from the blank were mostly more negative than the measured ones. This layer's mean shift is negative from the blank and positive from the stack with no layer, so the calculation doesn't show which way it moves a threshold.", "threshold_shift_of_all_cells_V": {"mean": -0.219, "standard_error": 0.077, "cells": 128, "mean_from_the_stack_with_no_layer": 0.046}, "r2SCAN": {"vacuum_step_hafnia_less_silica_eV": -1.056, "slab_gap_eV": 4.098, "highest_filled_state_shares": {"O": 0.95, "Si": 0.0, "Hf": 0.04, "Sc": 0.01, "P": 0.0}, "lowest_empty_state_shares": {"O": 0.39, "Si": 0.0, "Hf": 0.6, "Sc": 0.01, "P": 0.0}, "threshold_shift_V": -0.234, "largest_force_left_eV_per_angstrom": 0.101, "dopants": {"P": {"effective_coordination_number": 3.98, "oxygen_bond_angstrom": 1.536, "share_of_its_oxygens_on_Si": 0.12, "share_of_its_oxygens_on_Hf": 0.38}, "Sc": {"effective_coordination_number": 4.96, "oxygen_bond_angstrom": 2.063, "share_of_its_oxygens_on_Si": 0.29, "share_of_its_oxygens_on_Hf": 0.64}}, "Si_O_Si_bridges": 44, "oxygens_on_one_Si": 8, "O_O_bonds": 0}, "structure_from_the_learned_potentials": {"cell_angstrom": [10.5, 10.5, 29.0], "elements": "O Si O Si O O O Si Si Si Si O O O O O O O Si O O O O O O O O Si Si O O O Si Si Si Si O O O O O Si O Si Si O O Si O O O Si Si Si O O Si O O O O O O O O O O Si Si O O Si O O O Hf Hf O O O O Hf Hf O O Hf O O O Hf Hf O Hf O O O O O O Hf Hf Hf O Hf Hf O O O O O O O O O Hf Hf Hf O O O O Hf Hf O O O Hf O O Hf O Hf Hf O Hf O O O O Hf O O O O Sc O O O Sc O O P O O O Sc O O Sc Sc O P O Sc O O", "tags": "0001110010001000011100110010001011000011000011100001111111001111101111101221112211222212211111211122221112111111111222212222221111212121221222221111111111111111111111", "positions_angstrom": [[5.39, 8.342, 5.718], [2.246, 3.444, 5.802], [2.34, 6.485, 7.786], [3.596, 8.812, 10.914], [9.073, 5.24, 10.562], [6.649, 9.167, 12.745], [1.194, 2.421, 5.085], [0.856, 8.887, 6.301], [7.726, 4.581, 9.964], [4.861, 2.137, 6.417], [2.404, 6.354, 6.157], [0.125, 1.775, 7.41], [9.749, 9.485, 10.196], [1.341, 10.381, 5.863], [5.27, 7.155, 8.034], [6.27, 3.005, 6.429], [5.158, 4.375, 8.277], [3.063, 3.865, 9.596], [2.1, 1.139, 10.933], [5.494, 6.3, 13.105], [3.773, 2.955, 5.51], [7.704, 4.504, 8.312], [8.859, 0.084, 12.46], [4.173, 2.335, 15.169], [3.962, 6.274, 5.788], [1.108, 8.76, 7.898], [2.495, 8.021, 9.997], [6.443, 4.4, 7.282], [5.823, 9.786, 6.332], [7.312, 9.922, 5.743], [7.365, 10.435, 10.351], [1.628, 7.661, 5.562], [5.514, 5.195, 11.986], [6.351, 2.585, 11.428], [0.986, 2.712, 8.39], [5.941, 8.342, 8.89], [6.418, 5.698, 6.289], [5.719, 9.681, 7.961], [3.18, 10.423, 10.885], [1.679, 9.291, 14.447], [4.353, 1.982, 7.968], [0.433, 1.247, 5.906], [5.031, 0.62, 5.858], [8.786, 10.09, 6.296], [10.145, 10.014, 11.688], [5.062, 8.574, 10.222], [3.652, 8.172, 12.387], [1.553, 7.498, 8.8], [9.752, 8.802, 6.033], [9.444, 0.815, 5.444], [1.853, 4.984, 5.467], [2.675, 3.995, 11.155], [0.117, 5.148, 10.08], [7.365, 7.011, 17.143], [0.773, 0.646, 11.694], [2.624, 2.483, 11.74], [7.305, 10.398, 12.007], [5.14, 2.594, 10.368], [0.121, 3.906, 9.037], [8.699, 10.322, 7.911], [7.554, 8.21, 9.113], [6.426, 5.371, 10.642], [6.026, 3.731, 12.612], [0.375, 6.603, 9.44], [1.626, 1.667, 9.47], [2.088, 3.343, 7.401], [1.259, 4.806, 11.224], [8.37, 9.63, 9.344], [4.41, 3.18, 9.036], [7.652, 3.073, 10.599], [6.508, 1.288, 12.333], [5.295, 6.881, 6.432], [3.172, 0.324, 16.963], [7.778, 0.59, 23.911], [7.45, 9.34, 22.098], [5.053, 6.033, 19.776], [5.243, 0.699, 16.584], [8.917, 0.146, 19.809], [10.219, 0.595, 23.86], [4.921, 9.346, 21.902], [6.119, 7.856, 20.164], [2.254, 7.273, 18.639], [1.088, 4.09, 22.387], [2.527, 4.088, 23.913], [4.968, 7.594, 23.86], [8.924, 5.84, 23.487], [8.404, 2.153, 18.328], [7.778, 4.09, 23.915], [2.201, 2.34, 22.099], [9.807, 2.249, 19.692], [3.016, 9.034, 15.998], [6.657, 1.378, 15.452], [7.31, 3.696, 18.069], [0.816, 0.724, 20.253], [2.528, 0.589, 23.913], [6.247, 0.505, 20.339], [9.925, 8.218, 14.766], [5.858, 4.101, 20.11], [7.45, 2.341, 22.1], [3.672, 5.839, 23.488], [3.673, 9.338, 23.487], [6.338, 4.091, 22.388], [3.518, 5.521, 18.452], [9.819, 5.975, 19.776], [7.438, 9.401, 19.355], [2.2, 9.34, 22.098], [4.86, 9.64, 15.293], [0.739, 5.836, 18.301], [1.275, 6.895, 13.691], [6.306, 6.05, 18.076], [4.022, 8.014, 17.668], [0.694, 2.353, 18.226], [7.414, 4.013, 16.172], [6.475, 7.08, 15.764], [4.973, 2.126, 19.807], [1.087, 0.59, 22.387], [8.924, 2.34, 23.488], [10.219, 4.095, 23.857], [10.173, 2.347, 21.903], [0.895, 7.461, 20.267], [7.779, 7.59, 23.912], [1.088, 7.59, 22.385], [8.923, 9.34, 23.487], [2.528, 7.588, 23.911], [10.172, 9.349, 21.901], [10.171, 5.849, 21.902], [4.345, 9.285, 19.725], [1.656, 7.66, 16.701], [3.2, 2.793, 19.094], [0.039, 9.343, 19.76], [2.2, 5.838, 22.098], [1.821, 4.021, 18.409], [6.337, 7.59, 22.387], [3.656, 0.608, 20.077], [6.337, 0.589, 22.386], [7.654, 8.546, 17.546], [7.45, 5.839, 22.101], [10.219, 7.595, 23.858], [5.639, 10.011, 18.229], [3.673, 2.339, 23.489], [4.923, 2.346, 21.904], [4.968, 4.094, 23.86], [4.969, 0.591, 23.859], [4.921, 5.848, 21.903], [3.164, 6.39, 13.363], [8.806, 6.299, 17.293], [8.709, 4.332, 19.562], [8.904, 7.844, 19.825], [4.708, 6.382, 16.599], [0.244, 8.71, 12.445], [0.773, 4.099, 20.235], [3.466, 3.703, 15.352], [3.863, 5.017, 11.702], [3.846, 7.28, 15.011], [4.725, 4.54, 15.797], [10.131, 7.782, 16.718], [5.692, 2.375, 17.936], [3.622, 7.402, 20.213], [5.622, 8.169, 14.069], [6.269, 3.143, 14.906], [2.951, 4.377, 14.087], [0.663, 8.274, 13.886], [10.388, 9.313, 17.832], [2.19, 0.921, 18.688], [2.393, 3.724, 16.435], [2.244, 9.312, 19.084]]}, "structure_after_r2SCAN": {"cell_angstrom": [10.5, 10.5, 29.0], "elements": "O Si O Si O O O Si Si Si Si O O O O O O O Si O O O O O O O O Si Si O O O Si Si Si Si O O O O O Si O Si Si O O Si O O O Si Si Si O O Si O O O O O O O O O O Si Si O O Si O O O Hf Hf O O O O Hf Hf O O Hf O O O Hf Hf O Hf O O O O O O Hf Hf Hf O Hf Hf O O O O O O O O O Hf Hf Hf O O O O Hf Hf O O O Hf O O Hf O Hf Hf O Hf O O O O Hf O O O O Sc O O O Sc O O P O O O Sc O O Sc Sc O P O Sc O O", "tags": "0001110010001000011100110010001011000011000011100001111111001111101111101221112211222212211111211122221112111111111222212222221111212121221222221111111111111111111111", "positions_angstrom": [[5.39, 8.342, 5.718], [2.246, 3.444, 5.802], [2.34, 6.485, 7.786], [3.598, 8.856, 10.875], [9.075, 5.244, 10.56], [6.617, 9.218, 12.727], [1.194, 2.421, 5.085], [0.856, 8.887, 6.301], [7.723, 4.6, 9.964], [4.861, 2.137, 6.417], [2.404, 6.354, 6.157], [0.125, 1.775, 7.41], [9.745, 9.527, 10.149], [1.341, 10.381, 5.863], [5.27, 7.155, 8.034], [6.27, 3.005, 6.429], [5.158, 4.375, 8.277], [3.039, 3.853, 9.591], [2.099, 1.137, 10.926], [5.435, 6.356, 13.075], [3.773, 2.955, 5.51], [7.704, 4.504, 8.312], [8.839, 0.153, 12.402], [3.893, 2.478, 15.128], [3.962, 6.274, 5.788], [1.108, 8.76, 7.898], [2.494, 8.039, 9.986], [6.443, 4.4, 7.282], [5.823, 9.786, 6.332], [7.312, 9.922, 5.743], [7.336, 10.444, 10.321], [1.628, 7.661, 5.562], [5.495, 5.256, 11.956], [6.326, 2.624, 11.431], [0.986, 2.712, 8.39], [5.941, 8.342, 8.89], [6.418, 5.698, 6.289], [5.719, 9.681, 7.961], [3.217, 10.463, 10.818], [1.402, 9.302, 14.344], [4.353, 1.982, 7.968], [0.433, 1.247, 5.906], [5.031, 0.62, 5.858], [8.786, 10.09, 6.296], [10.11, 10.019, 11.654], [5.065, 8.573, 10.216], [3.635, 8.259, 12.362], [1.553, 7.498, 8.8], [9.752, 8.802, 6.033], [9.444, 0.815, 5.444], [1.853, 4.984, 5.467], [2.666, 3.999, 11.159], [0.116, 5.15, 10.077], [7.011, 7.223, 17.146], [0.815, 0.565, 11.707], [2.609, 2.482, 11.734], [7.279, 10.436, 11.978], [5.119, 2.618, 10.37], [0.121, 3.906, 9.037], [8.699, 10.322, 7.911], [7.553, 8.209, 9.102], [6.436, 5.418, 10.628], [5.983, 3.787, 12.593], [0.375, 6.602, 9.433], [1.594, 1.664, 9.476], [2.088, 3.343, 7.401], [1.254, 4.813, 11.217], [8.352, 9.638, 9.334], [4.395, 3.185, 9.034], [7.633, 3.1, 10.608], [6.472, 1.314, 12.302], [5.295, 6.881, 6.432], [2.845, 0.472, 16.824], [7.415, 0.811, 23.787], [7.087, 9.561, 21.974], [4.643, 6.252, 19.692], [4.937, 0.9, 16.474], [8.631, 0.297, 19.455], [9.856, 0.816, 23.736], [4.558, 9.568, 21.777], [5.71, 8.055, 20.068], [1.84, 7.538, 18.49], [0.724, 4.311, 22.262], [2.164, 4.31, 23.789], [4.605, 7.816, 23.736], [8.56, 6.061, 23.362], [8.14, 2.449, 18.208], [7.415, 4.311, 23.791], [1.837, 2.561, 21.974], [9.542, 2.52, 19.563], [2.796, 9.173, 15.858], [6.386, 1.576, 15.384], [6.993, 3.958, 18.044], [0.471, 0.925, 20.11], [2.165, 0.81, 23.788], [5.976, 0.778, 20.225], [9.758, 7.982, 14.657], [5.511, 4.314, 19.993], [7.087, 2.562, 21.975], [3.309, 6.06, 23.363], [3.31, 9.56, 23.362], [5.974, 4.313, 22.264], [3.143, 5.727, 18.346], [9.412, 6.253, 19.637], [7.057, 9.615, 19.307], [1.837, 9.561, 21.974], [4.617, 9.807, 15.186], [0.355, 6.006, 18.109], [1.203, 6.876, 13.544], [5.913, 6.269, 18.025], [3.705, 8.242, 17.591], [0.4, 2.56, 18.068], [7.127, 4.286, 16.145], [6.204, 7.235, 15.73], [4.662, 2.336, 19.681], [0.724, 0.811, 22.263], [8.561, 2.562, 23.364], [9.856, 4.316, 23.733], [9.81, 2.568, 21.778], [0.522, 7.624, 20.17], [7.415, 7.811, 23.788], [0.725, 7.811, 22.26], [8.56, 9.561, 23.363], [2.164, 7.81, 23.786], [9.809, 9.57, 21.777], [9.808, 6.07, 21.777], [3.961, 9.477, 19.6], [1.596, 7.561, 16.45], [2.901, 2.996, 18.929], [-0.324, 9.508, 19.638], [1.837, 6.06, 21.974], [1.523, 4.232, 18.272], [5.974, 7.811, 22.262], [3.34, 0.824, 19.961], [5.974, 0.811, 22.262], [7.241, 8.75, 17.543], [7.087, 6.06, 21.976], [9.856, 7.816, 23.733], [5.269, 10.262, 18.155], [3.31, 2.56, 23.364], [4.559, 2.567, 21.78], [4.605, 4.315, 23.735], [4.606, 0.813, 23.734], [4.558, 6.07, 21.779], [3.108, 6.452, 13.261], [8.399, 6.425, 17.435], [8.38, 4.548, 19.573], [8.485, 8.073, 19.858], [4.351, 6.546, 16.553], [0.037, 8.63, 12.365], [0.476, 4.283, 20.082], [3.183, 3.845, 15.232], [3.861, 5.05, 11.639], [3.693, 7.432, 14.882], [4.409, 4.728, 15.674], [10.064, 7.313, 16.537], [5.406, 2.607, 17.822], [3.2, 7.615, 20.085], [5.464, 8.296, 14.019], [6.031, 3.364, 14.895], [2.728, 4.43, 13.903], [0.487, 8.193, 13.79], [10.238, 8.714, 17.826], [1.892, 1.149, 18.564], [2.075, 3.93, 16.273], [1.88, 9.551, 18.949]]}, "run_times": ["melt and quench of 2 cells with the learned potential PET-MAD, 64 runs (166 atoms): 2,189 to 5,757 s each on 4 vCPUs (AMD EPYC, Intel Xeon).", "r²SCAN relaxation, 128 runs (166 atoms): 149 to 872 s each on 16 vCPUs (AMD EPYC, Intel Xeon).", "HSE06 single point, 4 runs (166 atoms): 520 to 951 s each on 16 vCPUs (AMD EPYC, Intel Xeon)."]}